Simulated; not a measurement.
{"formula": "KZnFeF6", "space_group": "Imma", "property": "refractive index and optical absorption", "method": {"name": "r²SCAN+U by independent particles, moved to HSE06's gap, without excitons, local fields, phonons or spin–orbit coupling", "program": "dft", "known_error": "We have no test on magnets, and in our tests on 54 other crystals with direct gaps over 1.2 eV, it missed the refractive index measured below the gap by 3% on average."}, "notes": ["In a magnet one shift for all transitions is crude, and those within an ion's own shell, which colour many such crystals, are missing.", "The onsets share the error of HSE06's gap. In our tests on 44 magnetic insulators of 3d metals, HSE06 missed the measured gap, mostly an edge of absorption, by 0.7 eV on average, and was usually too wide.", "Coordinates of k are in the reciprocal axes of the conventional cell.", "The remaining notes are on the crystal's structure and ground state.", "In our tests on five chlorides and bromides, the gap in r²SCAN with a U was up to 1.5 eV too narrow. We have tested no fluoride, whose gap may be several eV too narrow.", "r²SCAN+U can choose the wrong magnetic order, or give one to a crystal that really has none."], "structure": {"cell": {"a": 7.133, "b": 7.406, "c": 10.48}, "sites": [["K", "4e", 0, 0.25, 0.5815], ["Zn", "4c", 0.25, 0.25, 0.25], ["Fe", "4a", 0, 0, 0], ["F", "4e", 0, 0.25, 0.3258], ["F", "4e", 0, 0.25, 0.9408], ["F", "16j", 0.196, 0.0487, 0.121]], "relaxed_in": "r²SCAN+U (U = 2.5 eV on Fe)", "starting_structure": "a guess, made by putting other elements into a known structure and scaling its cell"}, "values": {"refractive_index_at_long_wavelengths": 1.45, "electronic_permittivity": 2.1, "refractive_index_at_589_nm": 1.46, "refractive_index_at_589_nm_by_polarisation": {"along a": 1.47, "along b": 1.45, "along c": 1.46}, "birefringence_at_long_wavelengths": 0.013, "birefringence_at_589_nm": 0.014, "abbe_number": 48, "onset_of_direct_absorption_at_1_per_μm_eV": 4.78, "onset_above_band_gap_eV": 0.31, "onset_of_direct_absorption_at_10_per_μm_eV": 6.04, "direct_absorption_at_589_nm_per_μm": 0, "efficiency_of_an_ideal_solar_cell_0.5_μm_thick_by_direct_absorption_percent": 0.0}, "ground_state": {"method": "r²SCAN+U", "program": "dft", "energy_above_hull_meV_per_atom": 35, "magnetic_order": "antiferromagnetic"}, "notes_on_the_results": {"notes": ["Every transition is moved up by 1.59 eV, which makes the least direct gap 4.47 eV, as in HSE06. That is also its band gap.", "The transition across r²SCAN+U's least direct gap, at the zone-boundary point k = (0, 0.5, 0.5), is forbidden or nearly so: its Kane energy 2|p|²/m is under 0.01 eV. No transition at that point up to 3.0 eV higher has a mean Kane energy of 1 eV.", "Direct absorption that is under 1 per μm, but can still matter in a thick piece, begins at the least direct gap of 4.47 eV.", "Some polarisation reaches 1 per μm at 4.72 eV, and at 4.81 eV all of them do, a spread of 0.10 eV. By axis, it is first reached at 4.72 eV along a, 4.81 eV along b and 4.81 eV along c.", "Up to 11 eV, the mean ε₂, smoothed by 0.1 eV, has peaks of 1.5 at 6.9 eV, 1.2 at 8.1 eV, 1.1 at 9.6 eV and 1.0 at 10.6 eV."]}, "run_times": {"this_property": ["HSE06 single point with band energies (18 atoms, 3×3×3 k-mesh, bands at 5 k-points, spin-polarised): 52 s on 16 vCPUs (Intel Xeon).", "r²SCAN+U single point with independent-particle optics (18 atoms, 144 k-points, 72-point k-mesh for the optics, 147 bands, k·p interpolation between the k-points, spin-polarised): 66 s on 16 vCPUs (Intel Xeon).", "r²SCAN+U single point with independent-particle optics (18 atoms, 144 k-points, 1 k-point for the optics, 40 empty bands, spin-polarised): 55 s on 16 vCPUs (Intel Xeon).", "Together these used 46 vCPU-minutes."]}}